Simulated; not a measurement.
{"step": "CHCHCHCCCHO* → CCHCHCCCHO* + H*", "face": "Rh(211)", "about": "Part of a network of reactions for the thermal atomic layer deposition of Rh on itself. The slab was cut from the crystal at rev-vdW-DF2's lattice (a = 3.811 Å), and is 8.4 Å thick, with its lowest 50% of atoms held. It has (111) terraces three atoms wide, between (100) steps. In rev-vdW-DF2's tests of this slab with Cl, CO and an adatom, a finer k-mesh than the energies' moved an energy of adsorption by up to 0.02 eV (1.3%), a wider cell (where the site was the same) by 0.006 eV (0.4%), and more held layers by 0.03 eV (1.7%), where the percentages are of those energies' mean size. The clean slab has no moment in rev-vdW-DF2, but r²SCAN+rVV10 has a magnetic state that is 2 meV an atom lower, which isn't used.", "method": "Plane-wave PAW DFT in our DFT code. rev-vdW-DF2 made the structures and vibrations, from starts that learned potentials proposed, and r²SCAN+rVV10, optB88-vdW and RPBE are single points on those structures. optB88-vdW is close kin to rev-vdW-DF2, so their agreement shows little, and RPBE has no dispersion, so it binds large fragments too weakly. A star marks what is adsorbed. Each fragment is alone in its cell on a clean face, where a film that grows is crowded and rough. Energies are electronic, with no zero-point energy unless they say so. The slab is Rh72, with its lowest 36 atoms held, in a cell of 1.07 nm² by 25 Å, with a dipole correction. Its k-mesh is 2×2 shifted for structures and 3×3 for energies, which are extrapolated from a Gaussian smearing of 0.2 eV. Each energy had a search for lower electronic states. rev-vdW-DF2's also tested for a magnet, and the other methods have spin only where it found one. Wavenumbers are with the slab held still, so by the reduced mass the stretch of a bond to one of its atoms is too low, by up to about half where that atom is much the lighter. Reactants and products are each at their lowest found, and apart, from runs that aren't among those timed here. Atoms count as bonded within 1.22 times the sum of their covalent radii plus 0.1 Å, and hollows of different stacking aren't told apart.", "search": "The learned potential PET-MAD began 18 scans and 40 guesses with the bonds half made, and refined the lowest, which it also tried at 24 other places. Another learned potential climbed from 32 copies of the lowest tops. DFT tried 3 of the lowest paths, and a lower one may exist. Moves between sites and conformers are taken to be faster than the step. One calculator jumped between all these structures, which is the likely cause of any warning on its trajectory's energy.", "known_errors": ["Against 15 barriers of small molecules on Ru, Rh, Ir and NiAl, derived from measurements (three are those of functionals that match molecular beams, one of them RPBE), the mean absolute error was 0.41 eV (46% of the mean size) in rev-vdW-DF2, 0.50 (55%) in r²SCAN+rVV10, 0.35 (39%) in optB88-vdW and 0.16 (18%) in RPBE. On average rev-vdW-DF2 put the 7 from the gas 0.56 eV (77%) too low, the 5 splittings on the surface 0.29 eV (31%) too low and the 3 recombinations 0.28 eV (22%) too high. In rev-vdW-DF2, 29 differences between them of over 0.2 eV (0.87 on average) were 58% off, and 86% had the right sign. So rev-vdW-DF2 missed our pass mark (0.2 eV and 25%, with differences under 50% off and 85% right in sign). RPBE met it. Trends between faces are barely tested. No measured case had a halogen, a precursor or a large ligand, or was on Mo or a silicide.", "A random 162 steps were searched again on PET-MAD alone, about three times as hard and from another seed. In rev-vdW-DF2 its top was over 0.1 eV lower (about 14% of a typical barrier) in 24, and that much higher in 11. Only 10 of the lower ones were converged saddles that lead to the products, and those were at most 0.5 eV lower.", "As a test of the program alone, VASP made r²SCAN+rVV10 single points on the same structures for 1099 steps of smaller fragments without spin. Its barriers differed from our DFT code's by a mean 0.004 eV (0.6% of their mean size), and by at most 0.03."], "outcome": "The top is a saddle that was converged on DFT's forces, with a negative curvature along its mode. DFT relaxations from its two sides gave the structures before and after it. Those could stop at 0.05 eV/Å, so either may be a shelf and no true minimum.", "top_above_the_reactants_eV": {"rev-vdW-DF2": 0.39, "r²SCAN+rVV10": 0.34, "optB88-vdW": 0.5, "RPBE": 0.49, "range": "0.16 eV, 37% of their mean size (0.16 eV without RPBE)"}, "reaction_energy_eV": {"rev-vdW-DF2": -0.41, "r²SCAN+rVV10": -0.49, "optB88-vdW": -0.33, "RPBE": -0.39, "range": "0.16 eV, 40% of their mean size (0.16 eV without RPBE)", "signs": "agree"}, "rates": {"about": "By transition-state theory, at kT/h over the highest in free energy of the top and the two sides, with no tunnelling, diffusion or count of equivalent paths. Where two fragments meet, a constant is per site, and is to be multiplied by both coverages. The adsorbate's atoms vibrate harmonically on a rigid slab, with imaginary modes and those under 50 cm⁻¹ raised to that, which understates the entropy of what is loosely bound.", "°C": [200, 300, 400], "forward": {"rev-vdW-DF2_zero_point_change_to_the_top_eV": -0.14, "rev-vdW-DF2_prefactor_over_the_top_at_300_°C_per_s": "6.8e+12", "log10_rate_constant_per_s": {"rev-vdW-DF2": [10.2, 10.7, 11.1], "r²SCAN+rVV10": [10.7, 11.1, 11.4], "optB88-vdW": [9.0, 9.7, 10.3], "RPBE": [9.1, 9.8, 10.3], "range": [1.7, 1.4, 1.1], "range_without_RPBE": [1.7, 1.4, 1.1]}}, "backward": {"rev-vdW-DF2_zero_point_change_to_the_top_eV": -0.04, "rev-vdW-DF2_prefactor_over_the_top_at_300_°C_per_s": "7.2e+12", "log10_rate_constant_per_s": {"rev-vdW-DF2": [4.8, 6.2, 7.2], "r²SCAN+rVV10": [4.4, 5.9, 7.0], "optB88-vdW": [4.5, 6.0, 7.0], "RPBE": [4.0, 5.6, 6.7], "range": [0.8, 0.6, 0.5], "range_without_RPBE": [0.4, 0.3, 0.2]}}}, "in_rev-vdW-DF2": {"apart": {"CHCHCHCCCHO*": "C to 2 Rh (×3); C to 1 Rh (×2); O to 1 Rh", "CCHCHCCCHO*": "C to 3 Rh; C to 1 Rh (×2); C to 2 Rh (×2); O to 1 Rh", "H*": "H to 2 Rh"}, "along_the_path": {"before": {"eV_against_the_top_on_the_structures_mesh": -0.23, "parting_C1–H2_Å": 1.14, "bonded": "C to 3 Rh; C to 1 Rh (×3); C to 2 Rh (×2); O to 1 Rh"}, "top": {"eV_against_the_top_on_the_structures_mesh": 0.0, "parting_C1–H2_Å": 1.55, "bonded": "C to 3 Rh; H to 1 Rh; C to 1 Rh (×3); C to 2 Rh (×2); O to 1 Rh"}, "after": {"eV_against_the_top_on_the_structures_mesh": -0.53, "parting_C1–H2_Å": 3.22, "bonded": "C to 3 Rh; H to 3 Rh; C to 1 Rh (×3); C to 2 Rh (×2); O to 1 Rh"}}, "at_the_top": {"bonds_to_the_slab_Å": {"C1–Rh(s)": [2.01, 2.01, 2.08], "H2–Rh(s)": [1.63], "C3–Rh(s)": [2.24], "C5–Rh(s)": [2.27], "C7–Rh(s)": [2.0, 2.12], "C8–Rh(s)": [2.03, 2.22], "C9–Rh(s)": [2.34], "O11–Rh(s)": [2.02]}, "own_bonds_Å": {"C1–C3": 1.47, "C3–C5": 1.47, "C5–C7": 1.43, "C7–C8": 1.43, "C8–C9": 1.44, "C9–O11": 1.31}, "bader_charge_e": -0.97, "bader_charges_e": {"C1": -0.3, "C3": -0.07, "C5": -0.05, "C7": -0.2, "C8": -0.18, "C9": 0.64, "O11": -1.01}, "work_function_eV": {"clean": 5.15, "with_it": 4.83}, "d_band_centre_of_the_bonded_atoms_when_clean_eV": -1.78, "largest_move_of_a_slab_atom_Å": 0.21, "wavenumbers_cm-1": "745i 114 179 257 272 285 314 339 379 390 422 426 463 511 545 646 749 762 794 811 876 974 1068 1135 1185 1243 1271 1296 1392 1871 2899 2991 3012", "structure_Å": "C1 0.00 0.00 0.28; H2 -0.65 1.24 0.94; C3 -0.43 -1.07 1.20; H4 -1.04 -0.78 2.07; C5 0.46 -2.22 1.41; H6 0.51 -2.61 2.44; C7 1.53 -2.55 0.52; C8 2.94 -2.80 0.58; C9 3.60 -3.93 1.17; H10 4.68 -3.86 1.42; O11 2.94 -4.95 1.68; Rh(s) -0.68 -0.62 -1.50; Rh(s) -0.37 1.87 -0.54; Rh(s) 1.78 0.24 -0.62; Rh(s) -1.97 -2.26 0.06; Rh(s) 0.06 -4.01 0.07; Rh(s) 1.45 -2.29 -1.46; Rh(s) 3.54 -4.04 -1.17; Rh(s) 3.90 -1.44 -0.59; Rh(s) 2.07 -5.84 0.08"}}, "run_times": ["a search for a fragment's poses with the learned potential PET-MAD (83 atoms): 768 s on 16 vCPUs (Intel Xeon).", "a search for a step's saddles with the learned potential PET-MAD (83 atoms): 530 s on 16 vCPUs (Intel Xeon).", "rev-vdW-DF2 search for a saddle and its ends in our DFT code, with the learned potential PET-MAD choosing the steps (83 atoms): 1,314 s on 16 vCPUs (Intel Xeon).", "rev-vdW-DF2 relaxation of a slab in our DFT code (72 atoms): 34 s on 16 vCPUs (AMD EPYC).", "rev-vdW-DF2 single point on a slab in our DFT code, with a search for lower electronic states, 3 runs (72 to 83 atoms): 25 to 363 s each on 16 vCPUs (AMD EPYC).", "r²SCAN+rVV10 single point on a slab in our DFT code, with a search for lower electronic states, 2 runs (72 to 83 atoms): 122 to 191 s each on 16 vCPUs (AMD EPYC).", "optB88-vdW single point on a slab in our DFT code, with a search for lower electronic states, 2 runs (72 to 83 atoms): 38 to 49 s each on 16 vCPUs (AMD EPYC).", "RPBE single point on a slab in our DFT code, with a search for lower electronic states, 2 runs (72 to 83 atoms): 29 to 63 s each on 16 vCPUs (AMD EPYC, Intel Xeon).", "searches for saddles and their ends with a learned potential, and not DFT (83 atoms): 25 s on one shared H100.", "rev-vdW-DF2 force constants of an adsorbate by finite differences in our DFT code, 2 runs (83 atoms): 515 to 1,106 s each on 16 vCPUs (AMD EPYC, Intel Xeon)."]}